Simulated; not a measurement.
{"formula": "NaInSi2O6", "space_group": "C2/c", "property": "electronic permittivity and Born charges", "method": {"name": "HSE06 perturbation theory, with the ions held, on the structure from r²SCAN", "program": "dft", "known_error": "In our tests of HSE06 on 19 crystals without moments, the electronic permittivity was typically 2% from the measured one, and at worst 35% too low."}, "notes": ["The indices and the reflectance, at normal incidence, hold well below the gap and above the vibrations, and the polarisability is by Clausius and Mossotti's relation. A single permittivity is a mean over directions, and the single index and the reflectance follow from the mean electronic permittivity. The principal indices are listed lowest first, and the birefringence is their spread.", "Tensors have x along a and y in the plane of a and b, and a Born tensor is that of the atom at its site's listed position, with a row for each direction of the field. An element's sites are numbered in the structure's order.", "The structure's stability wasn't tested in HSE06.", "The remaining notes are on the crystal's structure and ground state.", "The gap in r²SCAN is typically 20 to 30% too narrow, by our tests."], "values": {"electronic_permittivity": 2.8, "refractive_index": 1.67, "principal_refractive_indices": [1.67, 1.672, 1.677], "birefringence": 0.007, "reflectance_below_the_gap": 0.063, "electronic_polarisability_Å3_per_formula_unit": 10.4, "electronic_permittivity_tensor": [[2.79, 0, 0.01], [0, 2.8, 0], [0.01, 0, 2.81]], "born_charges_e": [{"site": "Na", "mean": 1.12, "tensor": [[1.11, 0, 0.02], [0, 1.13, 0], [0.03, 0, 1.12]]}, {"site": "In", "mean": 3.32, "tensor": [[3.4, 0, 0.03], [0, 3.36, 0], [0, 0, 3.19]]}, {"site": "Si", "mean": 3.32, "tensor": [[3.2, -0.49, 0], [-0.21, 3.28, -0.21], [0.03, -0.03, 3.47]]}, {"site": "O1", "mean": -1.88, "tensor": [[-2.25, 0.33, -0.29], [0.27, -1.51, -0.14], [-0.29, -0.16, -1.88]]}, {"site": "O2", "mean": -1.82, "tensor": [[-1.72, 0.74, -0.05], [0.63, -2.35, 0.15], [-0.02, 0.09, -1.38]]}, {"site": "O3", "mean": -1.84, "tensor": [[-1.49, -0.25, 0.31], [-0.21, -1.66, 0.72], [0.26, 0.76, -2.37]]}]}, "measured": ["Measured: refractive index 1.693 (at 589 nm, petrographic microscope)."], "structure": {"cell": {"a": 9.934, "b": 9.136, "c": 5.382, "beta": 107.46}, "sites": [["Na", "4e", 0, 0.198, 0.25], ["In", "4e", 0, 0.605, 0.25], ["Si", "8f", 0.208, 0.0864, 0.7497], ["O", "8f", 0.1198, 0.4196, 0.1538], ["O", "8f", 0.1425, 0.2455, 0.6792], ["O", "8f", 0.1509, 0.011, 0.9783]], "relaxed_in": "r²SCAN", "starting_structure": "a calculated one from the Materials Project"}, "ground_state": {"method": "r²SCAN", "program": "dft", "energy_above_hull_meV_per_atom": 0, "magnetic_order": "none"}, "run_times": {"this_property": ["HSE06 single point (20 atoms, 12 k-points): 13 s on 16 vCPUs (AMD EPYC).", "HSE06 DFPT permittivity and Born charges with their ground state (20 atoms, 12 k-points, further k-points of its own for the field's response): 46 s on 16 vCPUs (AMD EPYC).", "Together these used 16 vCPU-minutes."]}}